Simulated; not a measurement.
{"formula": "Sc5Se5S2", "space_group": "C2/m", "property": "plasma frequency and Fermi velocity", "method": {"name": "r²SCAN", "program": "The DFT code and BoltzTraP2 26.3.1", "known_error": "In our tests on 28 metals, its plasma frequencies missed the measured ones by 13% in the median and were mostly too high, most of all in the magnets Fe and FeSn, at 1.7 and 2.6 times the measured."}, "notes": ["BoltzTraP2 interpolated the bands from 659 irreducible k-points. The sums over the Fermi surface are at 300 K, without spin–orbit coupling. The plasma frequency is Drude's, unscreened. All electrons are taken to have one mean free path λ, which isn't calculated. Correlations that make electrons heavier are left out."], "structure": {"cell": {"a": 12.494, "b": 3.724, "c": 11.385, "beta": 104.89}, "sites": [["Sc", "2a", 0, 0, 0], ["Sc", "4i", 0.1099, 0, 0.4147], ["Sc", "4i", 0.3104, 0, 0.1885], ["Se", "2d", 0, 0.5, 0.5], ["Se", "4i", 0.2559, 0, 0.6455], ["Se", "4i", 0.3401, 0, 0.9484], ["S", "4i", 0.0388, 0, 0.7888]], "relaxed_in": "r²SCAN", "starting_structure": "a calculated one from the Alexandria database"}, "values": {"plasma_frequency_eV": 1.89, "rms_fermi_velocity_1e5_m_per_s": 3.92, "resistivity_times_mean_free_path_1e-16_ohm_m2": 58.0, "lowest_plasma_frequency_eV": 0.95, "highest_plasma_frequency_eV": 2.8, "resistivity_times_mean_free_path_along_best_axis_1e-16_ohm_m2": 27.6, "resistivity_times_mean_free_path_along_worst_axis_1e-16_ohm_m2": 194}, "ground_state": {"method": "r²SCAN", "program": "dft", "energy_above_hull_meV_per_atom": 74, "magnetic_order": "none"}, "notes_on_the_results": {"notes": ["The plasma frequency is 2.80 eV along b, 1.43 at 10° from a and 0.95 at 10° from the normal to the ab plane, with a root mean square of 1.89. On their own k-mesh, these sums have 0.19 states per eV and atom at the Fermi level.", "The resistivity times λ is 27.6 × 10⁻¹⁶ Ω m² along b, 96.6 at 8° from a and 194 at 8° from the normal to the ab plane, with a harmonic mean of 58.0."]}, "run_times": {"this_property": ["r²SCAN single point with band energies, 5 runs (12 atoms, 225 k-points): from 12 s (bands at 96 k-points) to 33 s (bands at 659 k-points) on 16 vCPUs (AMD EPYC), summing to 1.9 min.", "BoltzTraP2, band interpolation and Boltzmann transport, 3 runs (12 atoms, 3 bands): from 2 s (96 irreducible k-points) to 4 s (659 irreducible k-points) on 4 vCPUs (AMD EPYC), summing to 10 s.", "Together these used 31 vCPU-minutes."]}}